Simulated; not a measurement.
{"step": "CH2CO* → CH2C* + O*", "face": "Cu(111)", "about": "Part of a network of reactions for the thermal atomic layer deposition of Cu on itself. The slab was cut from the crystal at rev-vdW-DF2's lattice (a = 3.608 Å), and is 6.2 Å thick, with its lowest 50% of atoms held. In rev-vdW-DF2's tests of this slab with Cl, CO and an adatom, a finer k-mesh than the energies' moved an energy of adsorption by up to 0.02 eV (1.4%), a wider cell (where the site was the same) by 0.03 eV (2.2%), and more held layers by 0.04 eV (3.0%), where the percentages are of those energies' mean size.", "method": "Plane-wave PAW DFT in our DFT code. rev-vdW-DF2 made the structures and vibrations, from starts that learned potentials proposed, and r²SCAN+rVV10, optB88-vdW and RPBE are single points on those structures. optB88-vdW is close kin to rev-vdW-DF2, so their agreement shows little, and RPBE has no dispersion, so it binds large fragments too weakly. A star marks what is adsorbed. Each fragment is alone in its cell on a clean face, where a film that grows is crowded and rough. Energies are electronic, with no zero-point energy unless they say so. The slab is Cu64, with its lowest 32 atoms held, in a cell of 0.90 nm² by 22.5 Å, with a dipole correction. Its k-mesh is 2×2 shifted for structures and 4×4 shifted for energies, which are extrapolated from a Gaussian smearing of 0.2 eV. Each energy had a search for lower electronic states. rev-vdW-DF2's also tested for a magnet, and the other methods have spin only where it found one. Wavenumbers are with the slab held still, so by the reduced mass the stretch of a bond to one of its atoms is too low, by up to about half where that atom is much the lighter. Reactants and products are each at their lowest found, and apart, from runs that aren't among those timed here. Free molecules and solids were relaxed in rev-vdW-DF2 too, in cells and meshes of their own, and each method has one cutoff for them and the slab. Atoms count as bonded within 1.22 times the sum of their covalent radii plus 0.1 Å, and hollows of different stacking aren't told apart.", "search": "The learned potential PET-MAD began 18 scans and 40 guesses with the bonds half made, and refined the lowest, which it also tried at 24 other places. Another learned potential climbed from 32 copies of the lowest tops. DFT tried 4 of the lowest paths, and a lower one may exist. Moves between sites and conformers are taken to be faster than the step. One calculator jumped between all these structures, which is the likely cause of any warning on its trajectory's energy.", "known_errors": ["Against 15 barriers of small molecules on Ru, Rh, Ir and NiAl, derived from measurements (three are those of functionals that match molecular beams, one of them RPBE), the mean absolute error was 0.41 eV (46% of the mean size) in rev-vdW-DF2, 0.50 (55%) in r²SCAN+rVV10, 0.35 (39%) in optB88-vdW and 0.16 (18%) in RPBE. On average rev-vdW-DF2 put the 7 from the gas 0.56 eV (77%) too low, the 5 splittings on the surface 0.29 eV (31%) too low and the 3 recombinations 0.28 eV (22%) too high. In rev-vdW-DF2, 29 differences between them of over 0.2 eV (0.87 on average) were 58% off, and 86% had the right sign. So rev-vdW-DF2 missed our pass mark (0.2 eV and 25%, with differences under 50% off and 85% right in sign). RPBE met it. Trends between faces are barely tested. No measured case had a halogen, a precursor or a large ligand, or was on Mo or a silicide.", "A random 162 steps were searched again on PET-MAD alone, about three times as hard and from another seed. In rev-vdW-DF2 its top was over 0.1 eV lower (about 14% of a typical barrier) in 24, and that much higher in 11. Only 10 of the lower ones were converged saddles that lead to the products, and those were at most 0.5 eV lower.", "As a test of the program alone, VASP made r²SCAN+rVV10 single points on the same structures for 1099 steps of smaller fragments without spin. Its barriers differed from our DFT code's by a mean 0.004 eV (0.6% of their mean size), and by at most 0.03."], "outcome": "The top is a saddle that was converged on DFT's forces, with a negative curvature along its mode. DFT relaxations from its two sides gave the structures before and after it. Those could stop at 0.05 eV/Å, so either may be a shelf and no true minimum.", "top_above_the_reactants_eV": {"rev-vdW-DF2": 1.32, "r²SCAN+rVV10": 1.13, "optB88-vdW": 1.33, "RPBE": 1.7, "range": "0.57 eV, 42% of their mean size (0.20 eV without RPBE)"}, "top_above_the_free_molecule_eV": {"rev-vdW-DF2": 0.93, "r²SCAN+rVV10": 0.58, "optB88-vdW": 0.91, "RPBE": 1.86, "range": "1.28 eV, 120% of their mean size (0.35 eV without RPBE)", "signs": "agree"}, "reaction_energy_eV": {"rev-vdW-DF2": 0.54, "r²SCAN+rVV10": 0.2, "optB88-vdW": 0.56, "RPBE": 0.95, "range": "0.75 eV, 133% of their mean size (0.36 eV without RPBE)", "signs": "agree"}, "rates": {"about": "By transition-state theory, at kT/h over the highest in free energy of the top and the two sides, with no tunnelling, diffusion or count of equivalent paths. Where two fragments meet, a constant is per site, and is to be multiplied by both coverages. The adsorbate's atoms vibrate harmonically on a rigid slab, with imaginary modes and those under 50 cm⁻¹ raised to that, which understates the entropy of what is loosely bound.", "°C": [200, 300, 400], "forward": {"rev-vdW-DF2_zero_point_change_to_the_top_eV": -0.06, "rev-vdW-DF2_prefactor_over_the_top_at_300_°C_per_s": "2.2e+11", "log10_rate_constant_per_s": {"rev-vdW-DF2": [-2.1, 0.3, 1.9], "r²SCAN+rVV10": [-0.1, 1.9, 3.4], "optB88-vdW": [-2.2, 0.2, 1.9], "RPBE": [-6.1, -3.1, -0.9], "range": [6.0, 5.0, 4.3], "range_without_RPBE": [2.1, 1.7, 1.5]}}, "backward": {"rev-vdW-DF2_zero_point_change_to_the_top_eV": -0.03, "rev-vdW-DF2_prefactor_over_the_top_at_300_°C_per_s": "7.5e+12", "log10_rate_constant_per_s": {"rev-vdW-DF2": [4.8, 6.2, 7.3], "r²SCAN+rVV10": [3.2, 5.0, 6.2], "optB88-vdW": [5.0, 6.4, 7.4], "RPBE": [5.1, 6.5, 7.5], "range": [1.9, 1.5, 1.3], "range_without_RPBE": [1.8, 1.4, 1.2]}}, "from_the_gas": {"about": "Of an ideal gas that is trapped at every collision, and then either leaves or takes this step, on 15 sites a nm².", "collisions_per_site_and_s_at_10_Pa": [12000.0, 11000.0, 10000.0], "log10_chance_per_collision": {"rev-vdW-DF2": [-14.1, -12.3, -11.0], "r²SCAN+rVV10": [-10.4, -9.3, -8.4], "optB88-vdW": [-13.9, -12.1, -10.8], "RPBE": [-24.1, -20.5, -18.0], "range": [13.7, 11.2, 9.6], "range_without_RPBE": [3.7, 3.0, 2.6]}}}, "in_rev-vdW-DF2": {"apart": {"CH2CO*": "C to 1 Cu", "CH2C*": "C to 3 Cu", "O*": "O to 3 Cu"}, "along_the_path": {"before": {"eV_against_the_top_on_the_structures_mesh": -1.34, "parting_C4–O5_Å": 1.28, "bonded": "C to 1 Cu; C to 2 Cu; O to 1 Cu"}, "top": {"eV_against_the_top_on_the_structures_mesh": 0.0, "parting_C4–O5_Å": 1.99, "bonded": "C to 3 Cu; O to 3 Cu"}, "after": {"eV_against_the_top_on_the_structures_mesh": -0.59, "parting_C4–O5_Å": 2.91, "bonded": "C to 3 Cu; O to 3 Cu"}}, "at_the_top": {"bonds_to_the_slab_Å": {"C4–Cu(s)": [1.94, 2.0, 2.32], "O5–Cu(s)": [1.93, 1.95, 2.04]}, "own_bonds_Å": {"C1–H2": 1.09, "C1–H3": 1.09, "C1–C4": 1.33}, "bader_charge_e": -1.05, "bader_charges_e": {"C1": -0.02, "H2": 0.09, "H3": 0.07, "C4": -0.31, "O5": -0.89}, "work_function_eV": {"clean": 5.02, "with_it": 4.65}, "d_band_centre_of_the_bonded_atoms_when_clean_eV": -2.44, "largest_move_of_a_slab_atom_Å": 0.16, "wavenumbers_cm-1": "398i 96 133 236 289 337 354 437 498 836 897 1303 1526 3022 3110", "structure_Å": "C1 0.00 0.00 2.74; H2 -0.74 0.47 3.40; H3 0.71 -0.71 3.18; C4 0.09 0.27 1.44; O5 -1.00 1.93 1.26; Cu(s) 0.11 -1.61 0.08; Cu(s) -1.30 0.46 0.01; Cu(s) 1.43 0.58 0.06; Cu(s) -2.47 2.78 0.12; Cu(s) 0.18 2.86 0.05"}}, "notes": ["In RPBE the reactant lies above the free molecule at this structure, so that method's rates here mean little.", "No barrier was sought between the gas and its adsorbed state."], "run_times": ["a search for a fragment's poses with the learned potential PET-MAD (69 atoms): 493 s on 16 vCPUs (Intel Xeon).", "a search for a step's saddles with the learned potential PET-MAD (69 atoms): 447 s on 16 vCPUs (AMD EPYC).", "rev-vdW-DF2 search for a saddle and its ends in our DFT code, with the learned potential PET-MAD choosing the steps, 2 runs (69 atoms): 359 to 1,584 s each on 16 vCPUs (AMD EPYC, Intel Xeon).", "rev-vdW-DF2 relaxation of a slab in our DFT code (64 atoms): 33 s on 16 vCPUs (AMD EPYC).", "rev-vdW-DF2 single point on a slab in our DFT code, with a search for lower electronic states, 3 runs (64 to 69 atoms): 61 to 356 s each on 16 vCPUs (AMD EPYC, Intel Xeon).", "r²SCAN+rVV10 single point on a slab in our DFT code, with a search for lower electronic states, 2 runs (64 to 69 atoms): 156 to 338 s each on 16 vCPUs (AMD EPYC, Intel Xeon).", "optB88-vdW single point on a slab in our DFT code, with a search for lower electronic states, 2 runs (64 to 69 atoms): 51 to 96 s each on 16 vCPUs (AMD EPYC, Intel Xeon).", "RPBE single point on a slab in our DFT code, with a search for lower electronic states, 2 runs (64 to 69 atoms): 42 to 80 s each on 16 vCPUs (AMD EPYC).", "searches for saddles and their ends with a learned potential, and not DFT (69 atoms): 8 s on one shared H100.", "rev-vdW-DF2 force constants of an adsorbate by finite differences in our DFT code (69 atoms): 1,049 s on 16 vCPUs (Intel Xeon)."]}